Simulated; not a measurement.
{"title": "A matched pair for the selective deposition of HfO₂: Hf(OiPr)₄, with Hacac as the inhibitor, on Cu(111) and on SiO₂", "precursor": "Hf(OiPr)₄ [tetraisopropoxohafnium]", "inhibitor": "Hacac [acetylacetone (enol)]", "co-reactant": "H₂O [water]", "series": ["Selective deposition: each precursor, after Hacac [acetylacetone (enol)], on two surfaces. The first is bare Cu(111), and the second is amorphous SiO₂ with 4.1 OH per nm²", "Selective deposition: Hf(OiPr)₄ [tetraisopropoxohafnium], after each inhibitor, on two surfaces. The first is bare Cu(111), and the second is amorphous SiO₂ with 4.1 OH per nm²"], "method": "Plane-wave PAW DFT, on periodic slabs. Learned potentials quenched any glass and proposed the poses and paths, and r²SCAN+rVV10 refined the lowest, so it gives the structures, bond lengths and charges. The other functionals' energies are single points on those structures, with hybrids only where the slab has a gap. A lower pose or path may exist, and only a few sorts of first reaction were searched. On a layer those were up to three sorts at what is left of the surface, and one attack on the inhibitor.", "known_errors": "Such calculations failed our test of whether they predict a measured selectivity. A kinetic rule, which we fixed beforehand, turned their energies into a call of growth on one surface, on the other, or with no selectivity. It was right for 22 of 50 published cases (44%), where always saying “no selectivity” is right for 25. Of the 25 selective cases it got 6 and had 3 backwards, and it called 9 of the other 25 selective. Where all the functionals agreed it was right for 19 of 38. On 24 further cases it got 11, as does that same guess. This tests the slabs, the energies and that rule together, and says nothing of any one energy's accuracy. The simpler comparisons of rates that are given here weren't tested themselves, and neither they nor the methods' agreement should be read as a forecast of whether or where a film grows. Each surface is one small, ideal patch, which is taken to stay as it is. A rate is that of the most reactive site that was found, however scarce, so a face with few such sites can seem as reactive as one with many. Steps, grain boundaries, dirt, later reactions, the precursor's decomposition in the gas and the growth of nuclei are left out, so a ratio of first steps' rates isn't a film's selectivity. This method's transition states missed our check against measurements: r²SCAN+rVV10 put 18 of 19, mostly of small molecules on silicon and metals, lower against the gas than experiments do, and was off by 0.38 eV on average (76% of their mean size, or 3.7 decades in a rate at 250 °C), and rev-vdW-DF2 by 0.30 eV (59%). A second check judged r²SCAN+rVV10's mean errors by pass marks that we fixed beforehand. Its measurements are mostly of small molecules, and its desorptions mostly of weakly bound ones, near 200 K. The 55 free-energy barriers to desorption from metals were 22% off, mostly too high, which passes, but is no better than guessing one value for all (rev-vdW-DF2 was 30% off, mostly too low, and misses). Without Au and Ag r²SCAN+rVV10's error is 32%, which would miss. The 31 on bare oxides and graphite were 18% off, which passes (rev-vdW-DF2 was 29% off, and misses). The 20 prefactors of desorption were 1.5 decades off, mostly too high, which only just passes, but is no better than guessing one value for all. The 16 free-energy barriers to a first reaction on metals were 26% off, mostly too low, which misses (rev-vdW-DF2 was 26% off, mostly too low, and misses). The 14 free-energy barriers to a layer's decomposition on metals were 51% off, mostly too high, which misses, and is no better than guessing one value for all (rev-vdW-DF2 was 50% off, and misses). The worst was four times too high, in a perfect layer that left its fragments no free site, and 3 more layers gave no value. The 10 chances that a precursor reacts at a collision were 4.2 decades off, too high in 8, which misses, and is no better than guessing one value for all (rev-vdW-DF2 was 4.0 decades off, too high in 8, and misses). About half of those references are our estimates from the dose that saturates a face, whereas the calculation is for its best site. The 12 chances that H₂ or CH₄ reacts at a collision with a metal were 1.6 decades off, too high in 12, which passes (rev-vdW-DF2 was 1.0 decades off, too high in 10, and passes). The 43 full layers' densities were 27% off, which misses. On metals the outcome was right for 42 of 43 molecules that react on heating, and 18 of 27 that leave whole, which misses. Another 5 of its slowest cases hadn't ended. No rate was checked for a precursor of Mo, Ru or Hf, on a native oxide, or for any precursor on a layer. The SiO₂ slab isn't in its lowest form. The values here count from the slab as it was prepared, unless they say otherwise.", "definitions": "Energies are electronic ones, in eV, with no zero-point term. A binding energy, a top and a reaction energy count from the surface and the molecule apart, and are negative where they lie lower. A reaction's top is its highest saddle, or what stands in for one, and its products may lie higher still. Its barrier is that top above the whole molecule's bound state, as it's given. No barrier was searched between that state and the gas or a path's start, so the desorption barrier is taken as the binding's size. A reaction's values are those of the site where its path was followed, and its product may lie lower at another. A table of the fastest reaction's rates takes each method's own fastest at each temperature. But on a layer each reaction's way in from the gas was followed too, and gives the top where it's the harder step. A layer's loss counts from the intact layer, with any co-reactant apart. It's that of one of the better-held molecules, so a weaker one may go sooner, and the last ones later. A method that has no value for it is given r²SCAN+rVV10's in the fates. Those and the uptakes are a freshly dosed layer's, before any co-reactant. A star marks what is bound to the surface, and ·H a molecule or ligand that has taken up a hydrogen.", "rates": {"about": "Rates are by transition-state theory, from each named method's energies on r²SCAN+rVV10's structures, with a value for each temperature. The spread is the range of the methods' logarithms. rev-vdW-DF2 and optB88-vdW are close kin, so their agreement shows little. Gases are ideal, with their translation, rigid rotation, symmetry number and spin. Calculated vibrations are r²SCAN+rVV10's harmonic ones, of the whole molecule and of the surface's light atoms that it engages. A small imaginary one counts as real, and any under 50 cm⁻¹ is raised to that. Estimated vibrations come from a rule of ours, which turns a gas's rigid motions into soft vibrations and is fitted to calculated ones, so their prefactors are only typical ones. On 919 calculated states, most of them outside that fit, it misses the free energy's thermal part by 12% on average (about 13-fold in a rate at 280 °C), and by far more with bulky ligands, so it's shifted to match a like calculated state where there is one. For a bulky precursor that is bonded or reacting on an insulator's layer, that shift instead comes from fits of ours to how tightly its structure is held, made on about 4,000 calculated states. With each face left out in turn, they miss those states' thermal part by 5% on average (about threefold in a rate at 250 °C). They're less sure in the most crowded states, and at a top that is no saddle. On a conductor's layer the same fits are used, and are less sure, since they were made on insulators. They're corrected there by half of their mean miss on the clean face, for that precursor or else for others. Every site is taken to cover 0.2 nm², to match the calculated one, to ignore its neighbours and to trap each molecule that strikes it while it's empty. Desorption follows from that by detailed balance. “At once” marks a constant over kT/h, about 10¹³ s⁻¹, where this theory fails and no spread is given. A reaction's rate is how fast an unreacted site is converted for good, if that were its only reaction. A product can fall back until its by-product leaves, or until a further step uses it up, which is assumed to take a second. Only the time that a site spends unreacted is counted, so a rate can exceed that step's. A layer's group that leaves as a molecule counts as lost only once it's in the gas. An H atom that splits off an arriving molecule on a metal is assumed not to return. The rate includes the wait for a molecule, so it can't exceed the collisions, and methods that all reach that limit may still differ on the barrier. Tunnelling, other conformers and a weakly bound molecule's free gliding are left out, so the spread isn't the whole error. These are single steps on an ideal face, and not rates of growth.", "celsius": [150, 250, 350], "pressures_Pa": {"precursor": 10, "inhibitor": 100, "co-reactant": 100}}, "surfaces": {"Cu(111)": {"is": "bare Cu(111)", "work_function_eV": {"r²SCAN+rVV10": 4.94}}, "SiO₂": {"is": "amorphous SiO₂ with 4.1 OH per nm²", "note": "This is one patch of 1.5 nm² of one glass, whose sites differ from each other and from other patches'. It has strained small rings, and hollows about 5 Å deep.", "slab's_band_edges_from_the_vacuum_eV": {"r²SCAN+rVV10": {"highest_filled": -8.15, "lowest_empty": -1.93}, "HSE06-D3(BJ)": {"highest_filled": -9.09, "lowest_empty": -1.75}}}}, "precursor_on_the_clean_surfaces": {"Cu(111)": {"cell": "1.48 nm², 108 atoms before the gas, 3×3 k-points and 540 eV", "whole_molecule": {"held_by": "2 bonds between its O and the face's Cu and 3 bonds between its Hf and the face's Cu", "shortest_distances_Å": {"its O to the face's Cu": 2.12, "its Hf to the face's Cu": 3.16}, "its_most_stretched_bond": "Hf–O, by 4%", "bader_charge_of_the_bound_molecule_e": -0.06, "binding_energy_eV": {"r²SCAN+rVV10": -1.99, "rev-vdW-DF2": -1.39, "optB88-vdW": -1.7, "spread": "0.60 eV (30%)"}, "vibrations": "calculated", "desorption": {"log10_prefactor_per_second_at_250_C": 19.8, "log10_rate_constant_per_second": {"r²SCAN+rVV10": [-3.6, 0.9, 3.9], "rev-vdW-DF2": [3.6, 6.7, 8.8], "optB88-vdW": [-0.1, 3.7, 6.2], "spread": [7.2, 5.8, 4.9]}}}, "fastest_reaction_by_r²SCAN+rVV10_at_250_C": {"equation": "Hf(OiPr)₄ → C₁₂H₂₇HfO₄* + H*, by C–H scission", "doubts": ["Some of these results are doubtful; see the notes after them."], "sort": "scission of one of its C–H bonds", "lengths_at_its_top_Å": {"C–H, parting": 1.74}, "bader_charge_of_the_gas's_atoms_at_its_end_e": 0.19, "reaction_energy_eV": {"rev-vdW-DF2": -0.68, "optB88-vdW": -0.97}, "vibrations": "calculated", "log10_prefactor_per_second_at_250_C": 12.4, "notes_on_the_results": {"doubts": ["By r²SCAN+rVV10 at 250 °C its H could return within a second, so its rate holds only if that H is carried off."]}}, "other_reactions": [{"equation": "Hf(OiPr)₄ → Hf(OiPr)₃* + OiPr*", "r²SCAN+rVV10": {"reaction_energy_eV": -1.75}, "notes_on_the_results": {"doubts": ["At 250 °C its product mostly falls back."]}}]}, "SiO₂": {"whole_molecule": {"held_by": "1 bond between its Hf and the face's O and 2 hydrogen bonds between its O and the face's H", "shortest_distances_Å": {"its Hf to the face's O": 2.4, "its O to the face's H": 1.46}, "its_most_stretched_bond": "Hf–O, by 5%", "bader_charge_of_the_bound_molecule_e": 0.12, "binding_energy_eV": {"r²SCAN+rVV10": -1.68, "rev-vdW-DF2": -1.48, "optB88-vdW": -1.9, "HSE06-D3(BJ)": -1.7, "ωB97M-V": -1.64, "spread": "0.42 eV (25%)"}, "vibrations": "calculated", "desorption": {"log10_prefactor_per_second_at_250_C": 21.3, "log10_rate_constant_per_second": {"r²SCAN+rVV10": [1.7, 5.5, 8.0], "rev-vdW-DF2": [4.1, 7.4, 9.6], "optB88-vdW": [-0.9, 3.3, 6.2], "HSE06-D3(BJ)": [1.5, 5.3, 7.8], "ωB97M-V": [2.2, 5.8, 8.3], "spread": [5.0, 4.1, 3.4]}}}, "fastest_reaction_by_r²SCAN+rVV10_at_250_C": {"equation": "O–H* + Hf(OiPr)₄ → O–Hf(OiPr)₃* + iPrOH", "doubts": ["Some of these results are doubtful; see the notes after them."], "sort": "exchange of its OiPr with the face's O–H", "lengths_at_its_top_Å": {"O–H, parting": 1.12, "H–O, forming": 1.31, "Hf–O, forming": 2.34}, "reaction_energy_with_the_by_product_in_the_gas_eV": {"r²SCAN+rVV10": -1.2, "rev-vdW-DF2": -1.12, "optB88-vdW": -1.41, "HSE06-D3(BJ)": -1.34, "ωB97M-V": -1.22, "spread": "0.29 eV (24%)"}, "desorption_barrier_of_the_by_product_eV": {"r²SCAN+rVV10": 0.94, "rev-vdW-DF2": 0.81, "optB88-vdW": 1.0, "HSE06-D3(BJ)": 0.83, "ωB97M-V": 0.94, "spread": "0.19 eV (20%)"}, "vibrations": "calculated", "log10_prefactor_per_second_at_250_C": 12.2, "notes_on_the_results": {"doubts": ["Another proposed path, which might be lower, came to nothing in DFT."]}}}}, "inhibitor_on_the_clean_surfaces": {"Cu(111)": {"cell": "0.88 nm², 64 atoms before the gas, 4×4 k-points and 540 eV", "whole_molecule": {"held_by": "no bond or hydrogen bond, going by distances", "shortest_distances_Å": {"its O to the face's Cu": 2.33}, "bader_charge_of_the_bound_molecule_e": -0.06, "binding_energy_eV": {"r²SCAN+rVV10": -0.81, "rev-vdW-DF2": -0.54, "optB88-vdW": -0.69, "spread": "0.27 eV (33%)"}, "vibrations": "calculated", "desorption": {"log10_prefactor_per_second_at_250_C": 16.5, "log10_rate_constant_per_second": {"r²SCAN+rVV10": [7.9, 9.5, 10.6], "rev-vdW-DF2": [11.1, 12.2, 12.8], "optB88-vdW": [9.3, 10.7, 11.6], "spread": [3.2, 2.7, 2.2]}}}, "fastest_reaction_by_r²SCAN+rVV10_at_250_C": {"equation": "Hacac → acac* + H*, by O–H scission", "doubts": ["Some of these results are doubtful; see the notes after them."], "sort": "scission of its O–H bond", "lengths_at_its_top_Å": {"O–H, parting": 1.39}, "bader_charge_of_the_gas's_atoms_at_its_end_e": -1.04, "vibrations": "calculated", "log10_prefactor_per_second_at_250_C": 12.7, "notes_on_the_results": {"doubts": ["By r²SCAN+rVV10 at 250 °C its H could return within a second, so its rate holds only if that H is carried off.", "Its reaction energy is that of a lower form of the product, to which no way was calculated."]}}, "other_reactions": [{"equation": "Hacac → C₅H₇O₂* + H*, by C–H scission"}]}, "SiO₂": {"whole_molecule": {"held_by": "1 hydrogen bond between its O and the face's H", "shortest_distances_Å": {"its O to the face's H": 1.67}, "bader_charge_of_the_bound_molecule_e": 0.05, "binding_energy_eV": {"r²SCAN+rVV10": -1.15, "rev-vdW-DF2": -1.07, "HSE06-D3(BJ)": -1.18, "ωB97M-V": -1.15}, "vibrations": "calculated", "desorption": {"log10_prefactor_per_second_at_250_C": 18.1, "log10_rate_constant_per_second": {"r²SCAN+rVV10": [5.5, 7.9, 9.5], "rev-vdW-DF2": [6.5, 8.7, 10.2], "optB88-vdW": [3.5, 6.3, 8.2], "HSE06-D3(BJ)": [5.1, 7.6, 9.3], "ωB97M-V": [5.5, 7.9, 9.6], "spread": [3.0, 2.4, 2.0]}}}, "fastest_reaction_by_r²SCAN+rVV10_at_250_C": {"equation": "OH* + Hacac → acac* + H₂O", "doubts": ["Some of these results are doubtful; see the notes after them."], "sort": "condensation of its O–H with the face's O–H group", "lengths_at_its_top_Å": {"O–H, parting": 1.37, "Si–O, parting": 1.82, "H–O, forming": 1.07, "Si–O, forming": 1.77}, "desorption_barrier_of_the_by_product_eV": {"r²SCAN+rVV10": 0.53, "optB88-vdW": 0.45, "HSE06-D3(BJ)": 0.33, "ωB97M-V": 0.49}, "vibrations": "calculated", "log10_prefactor_per_second_at_250_C": 11.8, "notes_on_the_results": {"doubts": ["A stretch of its way has no located saddle, and a higher one may lie there."]}}, "other_reactions": [{"equation": "Hacac → acac* + H*, by O–H scission, opening one of the face's Si–O bonds", "notes_on_the_results": {"doubts": ["At 250 °C its product mostly falls back."]}}]}}, "inhibitor_layers": {"Cu(111)": {"form": "a layer of C₅H₇O₂ from Hacac, held by O–Cu bonds (Hacac → C₅H₇O₂* + ½ H₂)", "molecules_in_the_cell": 4, "molecules_per_nm2": 2.7, "height_Å": 4.5, "bonds_to_the_face": {"O–Cu": {"for_each_molecule": 3.8, "mean_Å": 2.13}}, "share_of_the_face_hidden_from_above": 0.86, "widest_opening_from_above_Å": 1.4, "widest_opening_with_one_missing_Å": 4.9, "energy_of_adding_the_first_eV": {"r²SCAN+rVV10": -0.77, "rev-vdW-DF2": -0.24, "optB88-vdW": -0.4, "spread": "0.53 eV (69%)"}, "loss_by_H₂O": {"equation": "C₅H₇O₂* + H₂O → Hacac + OH*", "doubts": ["An estimate of a top's vibrations is raised by 0.13 eV at 500 K, which is the median excess of the calculated ones in like losses.", "Some of these results are doubtful; see the notes after them."], "reaction_energy_with_the_by_product_in_the_gas_eV": {"r²SCAN+rVV10": 0.63, "rev-vdW-DF2": 0.44, "optB88-vdW": 0.67, "spread": "0.23 eV (37%)"}, "vibrations": "calculated and estimated", "log10_rate_per_molecule_per_second": {"r²SCAN+rVV10": [-0.1, 1.2, 2.0], "rev-vdW-DF2": [1.9, 2.4, 2.6], "optB88-vdW": [-0.7, 0.8, 1.7], "spread": [2.6, 1.6, 0.9]}, "notes_on_the_results": {"doubts": ["A constrained structure stands in for its transition state, so its rate is rough.", "This is of H₂O's binding. The face has rearranged under the bound molecule, in that 2 of its Cu–O bonds parted. The binding includes that, and no barrier to it was searched for."]}}}, "SiO₂": {"doubts": ["Some of these results are doubtful; see the notes after them."], "molecules_in_the_cell": 1, "molecules_per_nm2": 0.7, "height_Å": 4.3, "bonds_to_the_face": {"O–Si": {"for_each_molecule": 2.0, "mean_Å": 1.82}}, "hydrogen_bonds": {"the face's O–H to its O": {"for_each_molecule": 1.0, "mean_Å": 1.97}}, "share_of_the_face_hidden_from_above": 0.24, "widest_opening_from_above_Å": 8.0, "face's_protons_left_in_the_cell": {"O–H": 7}, "energy_of_adding_the_first_eV": {"r²SCAN+rVV10": -1.19, "rev-vdW-DF2": -1.0, "optB88-vdW": -1.19, "HSE06-D3(BJ)": -1.16, "ωB97M-V": -1.25, "spread": "0.25 eV (21%)"}, "notes_on_the_results": {"doubts": ["By r²SCAN+rVV10 this form wouldn't be taken up in 100 s at 100 Pa and then stay for a second, between 100 and 300 °C, so the layer may not form.", "The layer that we call full hides 24% of the face, not counting the face's own groups, and has an opening 8.0 Å wide. One more molecule can be added, and only our criterion on its energy stops the layer there."]}}}, "precursor_on_a_full_layer": {"Cu(111)": {"cell": "1.48 nm², with 164 atoms in the slab and its layer, 2×2 k-points and a cutoff of 540 eV", "doubts": ["Some of these results are doubtful; see the notes after them."], "whole_molecule": {"held_by": "bonding of its Hf to an inhibitor's O", "shortest_distances_Å": {"its Hf to an inhibitor's O": 2.2}, "height_of_its_Hf_above_the_undisturbed_layer's_highest_heavy_atom_Å": 1.9, "bader_charge_of_the_bound_molecule_e": -0.01, "binding_energy_eV": {"r²SCAN+rVV10": -0.99, "rev-vdW-DF2": -0.74, "optB88-vdW": -1.25, "spread": "0.51 eV (52%)"}, "vibrations": "estimated", "desorption": {"log10_rate_constant_per_second": {"r²SCAN+rVV10": [11.1, "at once", "at once"], "rev-vdW-DF2": ["at once", "at once", "at once"], "optB88-vdW": [8.0, 10.7, 12.6]}}}, "fastest_reaction_by_r²SCAN+rVV10_at_250_C": {"equation": "Hf(OiPr)₄ → Hf(OiPr)₃* + OiPr*", "doubts": ["Some of these results are doubtful; see the notes after them."], "sort": "scission of its Hf–OiPr bond", "lengths_at_its_top_Å": {"Hf–O, parting": 3.21}, "vibrations": "estimated", "log10_prefactor_per_second_at_250_C": 12.5, "notes_on_the_results": {"doubts": ["By r²SCAN+rVV10 at 250 °C its product mostly falls back, so its rate rests on the assumed further step, and would be higher if that is quicker.", "Its saddle wasn't followed down to the reactants and the products.", "Its product is a neutral HfC₁₄H₂₈O₅ with no bond to the face or the layer, which could desorb. That wasn't calculated, so its rate isn't that of anything's staying, and leaves out any escape before that product falls back.", "The search moved inhibitors by up to 3.5 Å across the face, and the energies include that. No barrier to those moves was calculated, so the layer may block more than this shows.", "Other bonds changed too, or an inhibitor was pushed up, and the energies include that."]}}, "other_reactions": [{"equation": "Hf(OiPr)₄ → C₁₂H₂₇HfO₄* + H*, by C–H scission", "doubts": ["Some of these results are doubtful; see the notes after them."], "notes_on_the_results": {"doubts": ["Its saddle wasn't followed down to the reactants and the products.", "Its product is a neutral HfC₁₇H₃₄O₆ with no bond to the face or the layer, which could desorb. That wasn't calculated, so its rate isn't that of anything's staying, and leaves out any escape before that product falls back.", "The search moved inhibitors by up to 2.4 Å across the face, and the energies include that. No barrier to those moves was calculated, so the layer may block more than this shows."]}}, {"equation": "[C₅H₇O₂]* + Hf(OiPr)₄ → OiPr* + [C₅H₇O₂]Hf(OiPr)₃*, where the inhibitor's group is in square brackets", "doubts": ["Some of these results are doubtful; see the notes after them."], "notes_on_the_results": {"doubts": ["At 250 °C its product mostly falls back.", "Its saddle wasn't followed down to the reactants and the products.", "Its product is a neutral HfC₁₄H₂₈O₅ with no bond to the face or the layer, which could desorb. That wasn't calculated, so its rate isn't that of anything's staying, and leaves out any escape before that product falls back."]}}], "notes_on_the_results": {"doubts": ["The search moved inhibitors by up to 3.7 Å across the face, and the energies include that. No barrier to those moves was calculated, so the layer may block more than this shows."]}}, "SiO₂": "It wasn't calculated, since this layer isn't shown to stay at any of these temperatures, by any of the methods."}, "precursor_on_a_layer_with_one_molecule_missing": {"Cu(111)": {"cell": "1.48 nm², with 150 atoms in the slab and its layer, 2×2 k-points and a cutoff of 540 eV", "not_searched": ["No further reaction was searched, since in the learned potential the precursor reacts freely with the face itself."], "whole_molecule": {"held_by": "bonding of its Hf to an inhibitor's O and bonding of its O to the face's Cu", "shortest_distances_Å": {"its O to the face's Cu": 2.09, "its Hf to an inhibitor's O": 2.16}, "height_of_its_Hf_above_the_undisturbed_layer's_highest_heavy_atom_Å": 0.2, "bader_charge_of_the_bound_molecule_e": -0.03, "binding_energy_eV": {"r²SCAN+rVV10": -1.09, "rev-vdW-DF2": -0.65, "optB88-vdW": -1.18, "spread": "0.53 eV (49%)"}, "vibrations": "estimated", "desorption": {"log10_prefactor_per_second_at_250_C": 22.3, "log10_rate_constant_per_second": {"r²SCAN+rVV10": [10.2, 12.6, "at once"], "rev-vdW-DF2": ["at once", "at once", "at once"], "optB88-vdW": [9.1, 11.7, "at once"]}}}}, "SiO₂": "It wasn't calculated, since this layer isn't shown to stay at any of these temperatures, by any of the methods."}, "comparison": {"about": "These are calculated steps on ideal slabs, and no forecast of whether or where a film grows, even where the methods agree. A rule that we built on such steps called 22 of 50 published cases of selective deposition rightly (44%), where always saying “no selectivity” gets 25. What follows comes from the same states as the rates above. The precursor's uptake is how often an empty site gains it for at least a second. Where the bound molecule stays that long, every collision is assumed to count, less any that a calculated saddle before that state turns back. Otherwise it's the collisions times the chance of its likeliest reaction that leaves its central atom there. It has a range where a product can fall back or carry that atom off, or where the whole molecule, if it ignored its neighbours, would fill most sites but leaves within a second, as the further step that uses that state up takes a second or no time. Where r²SCAN+rVV10 has a by-product leave within that second, its calculated exit is the further step, and gives no range. By our own criterion the inhibitor stays where a lone molecule takes the layer's form within 100 s at 100 Pa, and then can't return to the gas within a second. A form that loses an H to a metal, or an acidic one to a bare metallic nitride's N or a metal's adsorbed O (whose hop to the metal is assumed), stays instead unless it's over 0.2 eV uphill in free energy, with that H adsorbed or gone as H₂ at 0.1 Pa, and always where we lack the H's energy. The layer is then taken to be complete, unless heat removes one of its molecules, or takes one over the top of a scission on a metal (other than a β hydrogen's), within a second, which may only thin it, and the precursor then has no rate. Nor has it where a form that wouldn't last crosses such a top, or loses one of two fragments other than H, sooner than it returns to the gas. Otherwise, where no form stays the surface is taken to be clean, though a few molecules may still break there, and where only another form does, whose layer wasn't calculated, the precursor has no rate. A layer is full by our own cut-off on what a further molecule gains, and a missing molecule's site is as it was before the inhibitor came. Further bonds, cross-links and reactions of a molecule's leftover ligands are left out, and only a few sorts of loss were searched. A form that has given off a by-product is assumed not to return, though on a hydroxylated oxide it might, by taking a neighbouring OH's proton.", "the_inhibitor's_fate": {"Cu(111)": {"note": "These leave out its decomposition, which has no calculated rate.", "r²SCAN+rVV10": ["stays unless it decomposes", "stays unless it decomposes", "stays unless it decomposes"], "rev-vdW-DF2": ["doesn't stay", "doesn't stay", "doesn't stay"], "optB88-vdW": ["reacts too slowly to stay", "stays only if its by-product can't return", "doesn't stay"]}, "SiO₂": {"r²SCAN+rVV10": ["reacts too slowly to stay", "doesn't stay", "doesn't stay"], "rev-vdW-DF2": ["reacts too slowly to stay", "doesn't stay", "doesn't stay"], "optB88-vdW": ["reacts too slowly to stay", "doesn't stay", "doesn't stay"], "HSE06-D3(BJ)": ["reacts too slowly to stay", "doesn't stay", "doesn't stay"], "ωB97M-V": ["reacts too slowly to stay", "reacts too slowly to stay", "doesn't stay"]}}, "log10_of_the_precursor's_uptake_on_Cu(111)_over_that_on_SiO₂": {"without the inhibitor": {"r²SCAN+rVV10": [0.0, 0.0, 0.0], "rev-vdW-DF2": ["-1.2 to 0.0", "-2.4 to -0.7", "-3.0 to -1.6"], "optB88-vdW": [0.0, -0.1, -0.8], "spread": [1.2, 2.4, 3.0]}}, "at_250_C": {"the inhibitor": "By r²SCAN+rVV10, on Cu(111) the inhibitor stays unless it decomposes, and on SiO₂ it doesn't stay. On Cu(111) the layer's form lasts only if the H that it loses is carried off. On Cu(111) H₂O removes a better-held molecule of the layer in very roughly 10^-1 s (C₅H₇O₂* + H₂O → Hacac + OH*, +0.6 eV). What that leaves can differ from the calculated gap. On Cu(111) no rate is given for the layer's loss by heat. On SiO₂ the inhibitor would react in about 10^3.6 s, so a longer dose or a slightly lower barrier would leave some of it. By rev-vdW-DF2, on Cu(111) it doesn't stay.", "without the inhibitor": "By r²SCAN+rVV10, on Cu(111) the precursor is taken up by reacting (Hf(OiPr)₄ → C₁₂H₂₇HfO₄* + H*, by C–H scission), at about 10^4 s⁻¹. On Cu(111) that holds only if the H that it loses doesn't return, which is unlikely unless it reacts further, as the step is uphill in free energy even with that H gone as H₂. On SiO₂ the precursor is taken up by reacting (O–H* + Hf(OiPr)₄ → O–Hf(OiPr)₃* + iPrOH), at about 10^4 s⁻¹. Its calculated uptake is within tenfold on the two by r²SCAN+rVV10 and optB88-vdW, but left undecided between the two by rev-vdW-DF2. It's over 1 s⁻¹ on both by all 3 methods."}}, "run_times": {"about": "Measured hours of all the calculations that this pair draws on, most of which other records share. A card is a GPU.", "programs": ["dft", "dft", "PET-MAD-S 1.6.0", "dft-python", "simple-dftd3 1.7"], "r²SCAN+rVV10": {"core_hours": 3516.67}, "rev-vdW-DF2": {"core_hours": 255.14}, "optB88-vdW": {"core_hours": 253.0}, "HSE06-D3(BJ)": {"core_hours": 0.23, "card_hours": 0.08}, "ωB97M-V": {"core_hours": 0.63, "card_hours": 0.18}, "searches, and other runs": {"core_hours": 958.94, "card_hours": 0.27}}}